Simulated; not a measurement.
{"fragment": "Ni(EtCp)2", "formula": "NiC14H18", "abbreviations": {"EtCp": "ethylcyclopentadienyl, C7H9"}, "face": "NiSi(111)", "about": "Part of a network of reactions for the thermal atomic layer deposition of NiSi on itself. The slab was cut from the crystal at rev-vdW-DF2's lattice (a = 5.156, b = 3.364, c = 5.600 Å), and is 8.2 Å thick, with its lowest 57% of atoms held and Ni and Si outermost. In rev-vdW-DF2 it had the lowest surface energy, by only 1 to 3%, of 39 endings of 9 low-index faces that aren't polar, each in its smallest cell, at chemical potentials midway between those of the film's equilibria with its two neighbouring solids. In rev-vdW-DF2's tests of this slab with Cl, CO and an adatom, a finer k-mesh than the energies' moved an energy of adsorption by up to 0.01 eV (0.8%), a wider cell (where the site was the same) by 0.009 eV (0.7%), and more held layers by 0.03 eV (2.3%), where the percentages are of those energies' mean size.", "method": "Plane-wave PAW DFT. rev-vdW-DF2 made the structures and vibrations, from starts that learned potentials proposed, and r²SCAN+rVV10, optB88-vdW and RPBE are single points on those structures. optB88-vdW is close kin to rev-vdW-DF2, so their agreement shows little, and RPBE has no dispersion, so it binds large fragments too weakly. A star marks what is adsorbed. Each fragment is alone in its cell on a clean face, where a film that grows is crowded and rough. Energies are electronic, with no zero-point energy unless they say so. The slab is Ni56Si64, with its lowest 68 atoms held, in a cell of 1.54 nm² by 27.5 Å, with a dipole correction. Its k-mesh is 2×2 shifted for structures and 3×3 shifted for energies, which are extrapolated from a Gaussian smearing of 0.2 eV. Each energy had a search for lower electronic states. rev-vdW-DF2's also tested for a magnet, and the other methods have spin only where it found one. Free molecules and solids were relaxed in rev-vdW-DF2 too, in cells and meshes of their own, and each method has one cutoff for them and the slab. Atoms count as bonded within 1.22 times the sum of their covalent radii plus 0.1 Å, and hollows of different stacking aren't told apart. Wavenumbers are with the slab held still, so by the reduced mass the stretch of a bond to one of its atoms is too low, by up to about half where that atom is much the lighter.", "search": "The learned potential PET-MAD relaxed 112 starts, which were made by bringing the free molecule down onto the face, so a form that lies behind a barrier isn't among them. It then tried 96 changes to the lowest. Another learned potential relaxed 144 more starts. DFT relaxed 4 of the proposed structures. Its metal stayed off the slab. ", "known_errors": ["Against 9 binding energies of H, O and small molecules on Ru, Rh and Ir, derived from measurements, the mean absolute error was 0.33 eV (29% of the mean size) in rev-vdW-DF2, 0.49 (43%) in r²SCAN+rVV10, 0.33 (29%) in optB88-vdW and 0.29 (25%) in RPBE. In rev-vdW-DF2, all of them were too strong. RPBE's error is mostly that of NH₃ and two alkanes, which it binds too weakly or not at all. In rev-vdW-DF2, 7 differences between them of over 0.2 eV (0.61 on average) were 25% off, and 100% had the right sign. So rev-vdW-DF2 missed our pass mark (0.2 eV and 25%, with differences under 50% off and 85% right in sign). Trends between faces are barely tested. No measured case had a halogen, a precursor or a large ligand, or was on Mo or a compound.", "In all 26 whole reactions that were checked against tabulated enthalpies (of metal halides, carbonyls and RuO₄), all four methods put the way from the gaseous precursor to the film too far uphill, by a mean 1.6 to 1.9 eV a molecule (47% to 57% of the mean size). Their spread doesn't show this error, and how it's shared among the steps is unknown.", "A random 75 early fragments were searched again, about three times as hard and from another seed. In rev-vdW-DF2 that found a state over 0.1 eV lower (3% of a mean formation energy) in 6 of them, by at most 0.8 eV. The larger ones among them had had about 50 to 65 starts on PET-MAD, where later ones have 112."], "adsorption_energy_eV": {"reaction": "Ni(EtCp)2(g) → Ni(EtCp)2*", "unpaired_electrons_in_the_gas": 2, "rev-vdW-DF2": -2.15, "r²SCAN+rVV10": -2.03, "optB88-vdW": -2.21, "RPBE": -0.59, "range": "1.62 eV, 93% of their mean size (0.18 eV without RPBE)", "signs": "agree"}, "formation_energy_eV": {"reaction": "Ni(solid) + 14 CH4(g) → Ni(EtCp)2* + 19 H2(g)", "rev-vdW-DF2": 12.97, "r²SCAN+rVV10": 14.6, "optB88-vdW": 12.84, "RPBE": 16.42, "range": "3.58 eV, 25% of their mean size (1.76 eV without RPBE)", "signs": "agree"}, "desorption": {"about": "Whole, by detailed balance with an ideal gas, assuming that every collision sticks with no barrier, on 15 sites a nm². It may react sooner. The adsorbate's atoms vibrate harmonically on a rigid slab, with imaginary modes and those under 50 cm⁻¹ raised to that, which understates the entropy of what is loosely bound.", "°C": [200, 300, 400], "rev-vdW-DF2_zero_point_change_on_adsorbing_eV": 0.04, "free_energy_of_adsorption_at_10_Pa_eV": {"rev-vdW-DF2": [-0.51, -0.18, 0.16], "r²SCAN+rVV10": [-0.39, -0.05, 0.28], "optB88-vdW": [-0.58, -0.24, 0.09]}, "log10_rate_constant_per_s": {"rev-vdW-DF2": [-1.7, 2.1, 4.8], "r²SCAN+rVV10": [-0.4, 3.2, 5.8], "optB88-vdW": [-2.4, 1.6, 4.3], "range": [2.0, 1.6, 1.5]}, "unbound_at_this_structure_or_too_weakly_bound_for_a_rate_in": ["RPBE"]}, "in_rev-vdW-DF2": {"bonded": "C to 1 Si (×2)", "bonds_to_the_slab_Å": {"C30–Si(s)": [2.0], "C32–Si(s)": [1.97]}, "own_bonds_Å": {"C2–C6": 1.53, "Ni1–C9": 2.1, "C6–C9": 1.5, "Ni1–C10": 2.11, "C9–C10": 1.45, "Ni1–C12": 2.16, "C10–C12": 1.42, "Ni1–C14": 2.1, "C12–C14": 1.42, "Ni1–C16": 2.08, "C9–C16": 1.42, "C14–C16": 1.44, "C18–C22": 1.53, "Ni1–C25": 2.04, "C22–C25": 1.5, "Ni1–C26": 1.93, "C25–C26": 1.44, "Ni1–C28": 1.99, "C26–C28": 1.44, "C28–C30": 1.5, "C25–C32": 1.51, "C30–C32": 1.55}, "bader_charge_e": -0.92, "bader_charges_e": {"Ni1": 0.56, "C2": 0.03, "C6": 0.07, "C9": -0.09, "C10": -0.12, "C12": -0.09, "C14": -0.12, "C16": -0.12, "C18": 0.03, "C22": 0.06, "C25": -0.09, "C26": -0.12, "C28": -0.12, "C30": -0.51, "C32": -0.56}, "work_function_eV": {"clean": 4.92, "with_it": 4.32}, "largest_move_of_a_slab_atom_Å": 0.32, "wavenumbers_cm-1": "30 37 42 48 62 74 93 113 121 143 153 185 216 224 231 246 262 290 312 356 386 416 420 458 492 576 582 590 605 618 630 746 753 761 763 790 811 815 826 832 864 866 885 889 943 966 976 1005 1015 1031 1035 1040 1044 1048 1056 1058 1062 1119 1158 1193 1201 1214 1224 1243 1246 1292 1315 1337 1341 1354 1360 1366 1385 1385 1416 1428 1439 1445 1453 1454 1461 2858 2904 2925 2928 2930 2939 2942 2950 2998 3008 3009 3012 3074 3109 3119 3131 3138 3152", "poses_and_their_eV_above_it_on_the_structures_mesh": [["C to 1 Si (×2)", 0.0], ["C to 1 Si (×2)", 0.06], ["C to 1 Si", 0.16], ["C to 1 Si (×2)", 0.24]], "structure_Å": "Ni1 0.00 0.00 4.24; C2 -1.66 3.45 4.03; H3 -1.91 2.71 3.25; H4 -2.43 3.39 4.81; H5 -1.71 4.45 3.57; C6 -0.26 3.20 4.61; H7 -0.05 3.97 5.38; H8 0.50 3.36 3.83; C9 -0.06 1.85 5.23; C10 -1.08 0.97 5.77; H11 -2.15 1.16 5.75; C12 -0.45 -0.17 6.34; H13 -0.95 -1.01 6.81; C14 0.95 -0.05 6.10; H15 1.72 -0.77 6.39; C16 1.19 1.21 5.45; H17 2.16 1.60 5.15; C18 1.53 -3.28 3.95; H19 1.03 -2.97 4.88; H20 2.36 -3.95 4.22; H21 0.82 -3.87 3.36; C22 2.04 -2.08 3.16; H23 2.50 -2.44 2.22; H24 2.85 -1.57 3.70; C25 0.99 -1.07 2.80; C26 -0.43 -1.27 2.85; H27 -0.97 -2.18 3.12; C28 -1.01 0.00 2.52; H29 -2.08 0.20 2.52; C30 -0.05 0.84 1.72; H31 0.06 1.86 2.11; C32 1.29 0.05 1.82; H33 2.13 0.69 2.14; Si(s) -0.75 1.24 -0.11; Si(s) 1.83 -0.58 0.04"}, "run_times": ["a search for a fragment's poses with the learned potential PET-MAD (153 atoms): 2,976 s on 16 vCPUs (AMD EPYC).", "relaxations with a learned potential, and not DFT (153 atoms): 42 s on one shared H100.", "rev-vdW-DF2 relaxation of a slab, 5 runs (120 to 153 atoms): 55 to 1,062 s each on 16 vCPUs (AMD EPYC).", "rev-vdW-DF2 single point on a slab, with a search for lower electronic states, 3 runs (120 to 153 atoms): 36 to 738 s each on 16 vCPUs (AMD EPYC).", "r²SCAN+rVV10 single point on a slab, with a search for lower electronic states, 2 runs (120 to 153 atoms): 214 to 428 s each on 16 vCPUs (AMD EPYC).", "optB88-vdW single point on a slab, with a search for lower electronic states, 2 runs (120 to 153 atoms): 69 to 169 s each on 16 vCPUs (AMD EPYC).", "RPBE single point on a slab, with a search for lower electronic states, 2 runs (120 to 153 atoms): 54 to 114 s each on 16 vCPUs (AMD EPYC).", "rev-vdW-DF2 force constants of an adsorbate by finite differences in the DFT code, 6 runs (153 atoms): 1,523 to 1,831 s each on 16 vCPUs (AMD EPYC, Intel Xeon)."]}